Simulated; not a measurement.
{"formula": "CaGa2Sb2", "space_group": "P6_3/mmc", "property": "Mössbauer parameters", "of": {"nucleus": "121Sb"}, "method": {"name": "r²SCAN+rVV10", "program": "dft", "known_error": "In our tests its isomer shifts missed 16 measured ones by 0.5 mm/s on average, and its quadrupole couplings missed 83 measured ones of various elements, three of them Sb's, by 10% in the median."}, "notes": ["The parameters are for atoms at rest. Velocities are for the γ ray of 37.13 keV. The coupling is eQVzz, for the ground level's tabulated quadrupole moment Q of −543 mb (Stone, IAEA, INDC(NDS)-0833, 2021).", "The isomer shift is against InSb, from the density at the nucleus by a straight line that is fitted to the measured shifts of 16 sites. In our tests that line put InSb itself at +0.47 mm/s, and not at zero. How well it ranks similar crystals hasn't been tested.", "Spin–orbit coupling is left out, which can move the gradients at and beside Sb. In our tests it moved some heavy elements' by next to nothing, and Bi's in Bi₂Se₃ by over half."], "values": {"sites": {"Sb": {"isomer_shift_mm_per_s": 1.11, "quadrupole_coupling_mm_per_s": 4.53, "Vzz_1e21_V_per_m2": -10.3, "asymmetry": 0, "Vzz_axis": "along c"}}}, "structure": {"cell": {"a": 4.265, "c": 17.459}, "sites": [["Ca", "2a", 0, 0, 0], ["Ga", "4f", "1/3", "2/3", 0.18], ["Sb", "4f", "1/3", "2/3", 0.6178]], "relaxed_in": "r²SCAN+rVV10", "starting_structure": "a guess, made by putting other elements into another crystal's structure, and relaxing or resizing it with learned potentials"}, "ground_state": {"method": "r²SCAN+rVV10", "program": "dft", "energy_above_hull_meV_per_atom": 13, "magnetic_order": "none"}, "notes_on_the_results": {"notes": ["By Löwdin's projections, Sb's valence shell holds 1.45 s and 3.71 p electrons, of which the p orbital along the axis of Vzz holds 1.36 electrons, and the two across it 1.18 each on average. These counts move charge from anions to cations, so they compare only between sites with like neighbours, and to about 0.03 electron. In our tests an imbalance of under 0.2 electron followed the gradient poorly. In a few test crystals an s electron was worth about −19 mm/s of shift, and a p electron +1."]}, "run_times": {"this_property": ["r²SCAN+rVV10 single point with electric field gradients, 2 runs (10 atoms): 12 s (900 k-points) and 14 s (1,805 k-points) on 16 vCPUs (AMD EPYC).", "r²SCAN+rVV10 single point (10 atoms, 432 k-points): 25 s on 4 vCPUs (AMD EPYC).", "Together these used 8.6 vCPU-minutes."]}}